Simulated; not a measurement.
{"formula": "Ac3Ga2RhO9", "space_group": "P-3m1", "property": "relaxed structure and formation energy", "method": {"name": "r²SCAN", "program": "dft", "known_error": "On oxides and halides in our tests, it missed measured formation enthalpies by 0.07 eV per atom and volumes by 1% on average."}, "notes": ["A learned potential took the relaxation's first steps, and DFT finished it. No distortion of lower symmetry was looked for, except any that an order of spins or orbitals brings, so the crystal may be unstable against one.", "The values with spin–orbit coupling rest on a further run, with no atom moved. All the others leave it out.", "The hull is built from a list of measured and predicted phases of these elements, in the same method. Most of those were relaxed by a learned potential and then loosely by DFT, which in a few left the potential's cell as it was.", "In our tests the cohesive energies of 22 transition metals missed by 0.4 eV per atom on average, and a compound carries its elements' errors in proportion.", "A label such as Ac1 counts that element's sites, in the structure's order.", "Our list of phases has no other structure of this formula, so none was compared.", "Actinium has no stable isotope, so this crystal is radioactive.", "In our tests on compounds of Rh, Ir, Pd, Pt or Au with oxygen or a halogen, the gap in r²SCAN was typically 30 to 50% narrower than HSE06's, which may itself be too wide."], "structure": {"cell": {"a": 5.601, "c": 6.87}, "sites": [["Ga", "2d", "1/3", "2/3", 0.3397], ["Rh", "1a", 0, 0, 0], ["Ac", "1b", 0, 0, 0.5], ["Ac", "2d", "1/3", "2/3", 0.8383], ["O", "3f", 0.5, 0, 0.5], ["O", "6i", 0.17, 0.83, 0.1713]], "relaxed_in": "r²SCAN", "before_relaxation": {"source": "a calculated one from the Alexandria database", "space_group": "P-3m1", "cell": {"a": 5.65, "c": 6.93}, "sites": [["Ga", "2d", "1/3", "2/3", 0.3404], ["Rh", "1a", 0, 0, 0], ["Ac", "1b", 0, 0, 0.5], ["Ac", "2d", "1/3", "2/3", 0.8395], ["O", "3f", 0.5, 0, 0.5], ["O", "6i", 0.1702, 0.8298, 0.1711]]}}, "values": {"formation_energy_eV_per_atom": -2.751, "energy_above_hull_meV_per_atom": 10, "cohesive_energy_eV_per_atom": 5.9, "band_gap_eV": 1.72, "gap_is_direct": true, "least_direct_gap_eV": 1.72, "density_g_per_cm3": 9.49, "volume_Å3_per_atom": 12.45, "magnetic_order": "none", "formation_energy_with_spin_orbit_eV_per_atom": -2.746, "band_gap_with_spin_orbit_eV": 1.7, "least_direct_gap_with_spin_orbit_eV": 1.7, "dimensions_of_bonding": 3, "is_polar": false, "nearest_neighbours_Å": {"Ga–O": 1.96, "Rh–O": 2.03, "Ac–O": 2.78}, "neighbours": {"Ga": "6 O at 1.96 Å [GaO₆ octahedron]", "Rh": "6 O at 2.03 Å [RhO₆ octahedron]", "Ac1": "12 O at 2.80 Å [AcO₁₂ cuboctahedron]", "Ac2": "12 O (3 at 2.78, 6 at 2.80 and 3 at 2.83 Å) [AcO₁₂ cuboctahedron]", "O1": "2 Ga at 1.96 Å (180° apart) and 4 Ac (2 at 2.80 and 2 at 2.83 Å)", "O2": "1 Ga at 1.96 Å, 1 Rh at 2.03 Å (Ga–O–Rh 179°) and 4 Ac (1 at 2.78 and 3 at 2.80 Å)"}, "shortest_distances_of_other_pairs_Å": {"Ga–Ac": 3.42, "Rh–Ac": 3.42, "Ga–Ga": 3.91, "Ac–Ac": 3.92, "Ga–Rh": 3.99}, "lowest_mixture_of_other_formulas": [{"formula": "AcGaO3", "space_group": "Pm-3m", "share_of_atoms": 0.667, "formation_energy_eV_per_atom": -2.963, "structure_is_from": "the Materials Project"}, {"formula": "AcRhO3", "space_group": "Pnma", "share_of_atoms": 0.333, "formation_energy_eV_per_atom": -2.356, "structure_is_by_analogy": true}], "energy_above_that_mixture_meV_per_atom": 10}, "notes_on_the_results": {"notes": ["Through its 6 O, Ga shares faces with 8 Ac, and corners with 3 Ga (Ga–O–Ga 180°) and 3 Rh. Through its 6 O, Rh shares faces with 8 Ac, and corners with 6 Ga. Through its 12 O, Ac1 shares faces with 6 Ga, 2 Rh and 6 Ac, and corners with 12 Ac. Through its 12 O, Ac2 shares faces with 5 Ga, 3 Rh and 6 Ac, and corners with 12 Ac.", "The formation energy is relative to α-Ga, fcc Rh, fcc Ac and O₂ molecules.", "No moments survive from a start with parallel spins.", "The band gap is direct, at L."]}, "run_times": {"relaxation_and_ground_state": ["The learned potential PET-MAD, first guess at the structure, which DFT may not use (15 atoms): 17 s on 4 vCPUs (AMD EPYC).", "r²SCAN single point, 3 runs (15 atoms): from 9 s (36 k-points) to 53 s (288 k-points) on 4 vCPUs (Intel Xeon), summing to 1.7 min.", "r²SCAN relaxation (15 atoms, 4×4×4 k-mesh, 6 steps): 77 s on 4 vCPUs (Intel Xeon).", "r²SCAN single point with band energies, 2 runs (15 atoms, 4×4×4 k-mesh): 17 s (bands at 6 k-points) and 18 s (bands at 38 k-points) on 4 vCPUs (Intel Xeon).", "r²SCAN+SOC single point with band energies (15 atoms, 36 k-points, bands at 8 k-points): 44 s on 16 vCPUs (Intel Xeon).", "Together these used 27 vCPU-minutes."]}}